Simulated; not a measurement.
{"material": "amorphous SiO₂/largely crystalline HfO₂ with an oxide layer of 75% Ac and 25% Gd", "family": "dipole layers between amorphous silica and largely crystalline hafnia", "design": {"dopant": "Gd", "codopant": "Ac", "share": 75}, "added_cations_1e14_per_cm2": {"Ac": 5.44, "Gd": 1.81}, "method": "Learned potentials made this structure. NEP89 quenched the two films, and PET-MAD relaxed them, and then, with every mass set to 25 u, melted the middle of the stack at 5000 K, held it at 3200 K for 4.5 ps, cooled it to 1400 K in 9 ps and then to 100 K, and relaxed it. r²SCAN in VASP at 420 eV (PAW, Γ point, dipole correction) then relaxed it for up to 12 steps, towards 0.12 eV/Å. Atoms tagged 0 stayed where the potentials put them, and those tagged 2 moved as one body. A threshold shift is the vacuum step of a blank, which is the same stack with a layer of HfO₂, less this stack's. The learned potential is poor for open 4f shells, so it melted Y in place of Gd, and only the DFT relaxation tells the two apart. There Gd is trivalent, with its 4f electrons held in the core, so their levels are left out of the gap. Our DFT code has no PAW file of Eu, Gd or Yb with 4f in the core, so VASP calculated these cells. The undoped ones are our DFT code's.", "check_against_measurements": "This method missed its check: for six elements, differences between mean shifts were 0.32 V off, where 0.25 was allowed and predicting no change gives 0.44. That supports a large change's direction, and not its size. The other quantities are unchecked. No measured shift was compared for Ac. Measured with Gd alone, in other stacks: about −0.35 V from a cap of unknown dose, though +0.11 V without the gate's silicon overlayer (Caraveo-Frescas et al., Applied Physics Letters, 2012).", "limits": "There is no silicon channel, gate metal or fixed charge, and the layer was put at the interface by hand. The potentials have no explicit long-range electrostatics. PET-MAD's energies favour large dipoles more than r²SCAN's do, so it probably exaggerates differences between layers. The slab's free faces can set its gap. The melt's height is fixed by an assumed volume for each oxide, which the added thickness mostly repeats.", "note": "This is one small glass. Its step scatters from glass to glass by 0.6 to 1.2 V, depending on the layer, so only the mean of many is a prediction. A state's shares are of its weight inside VASP's PAW spheres, and another division would give other shares.", "zero_of_the_shifts": "The blank only adds HfO₂ to HfO₂, which should shift nothing, yet its vacuum step lies 0.26 ± 0.05 V from that of the stack with no layer, for an unknown cause. So the zero of these shifts is unsure by about that much, and those from the blank were mostly more negative than the measured ones.", "threshold_shift_of_all_cells_V": {"mean": -0.62, "standard_error": 0.065, "cells": 128, "mean_from_the_stack_with_no_layer": -0.355}, "r2SCAN": {"vacuum_step_hafnia_less_silica_eV": -0.407, "slab_gap_eV": 4.087, "highest_filled_state_shares": {"O": 0.94, "Si": 0.0, "Hf": 0.05, "Ac": 0.0, "Gd": 0.0}, "lowest_empty_state_shares": {"O": 0.18, "Si": 0.0, "Hf": 0.78, "Ac": 0.04, "Gd": 0.0}, "threshold_shift_V": -1.288, "largest_force_left_eV_per_angstrom": 0.104, "dopants": {"Ac": {"effective_coordination_number": 5.94, "oxygen_bond_angstrom": 2.564, "share_of_its_oxygens_on_Si": 0.39, "share_of_its_oxygens_on_Hf": 0.71}, "Gd": {"effective_coordination_number": 5.32, "oxygen_bond_angstrom": 2.265, "share_of_its_oxygens_on_Si": 0.73, "share_of_its_oxygens_on_Hf": 0.45}}, "Si_O_Si_bridges": 41, "oxygens_on_one_Si": 14, "O_O_bonds": 0}, "structure_from_the_learned_potentials": {"cell_angstrom": [10.5, 10.5, 30.0], "elements": "O O O O O Si Si O O O O O O O Si O O Si O O O Si Si Si Si O O Si O O O Si O Si O O O O O O O Si O O O Si O Si O O Si Si O O Si O Si O O Si Si O O O Si O Si O O Si O Si O O O O Hf Hf O Hf Hf O O O O O O O O Hf O O Hf Hf O Hf O Hf Hf O O O Hf O Hf Hf O Hf O Hf O O O O Hf O Hf Hf O Hf O Hf O Hf O O O O O O O O O O O O O O O Hf Hf Hf O O Ac O Ac O O O Ac O O Ac O Gd Ac O O Gd O O Ac O", "tags": "00010000110000011110000101110100111110010010011010111110110100111001111021121221221111122221212221111121122211212212122211121112221211222121211211111111111111111111", "positions_angstrom": [[8.595, 2.858, 5.47], [7.49, 2.323, 7.78], [4.572, 2.184, 8.064], [2.814, 3.92, 14.867], [8.938, 7.068, 8.721], [7.246, 3.088, 6.371], [4.482, 1.883, 6.475], [7.182, 4.684, 6.653], [6.598, 7.628, 12.961], [4.69, 0.074, 9.763], [0.291, 10.341, 8.134], [3.583, 8.041, 6.018], [9.866, 8.601, 6.428], [5.073, 6.066, 6.582], [10.054, 2.414, 6.072], [8.715, 0.972, 12.417], [10.228, 5.188, 12.363], [4.521, 1.687, 9.607], [3.108, 2.065, 10.411], [5.875, 2.416, 5.791], [7.478, 7.368, 6.619], [3.532, 6.531, 6.622], [8.811, 2.454, 8.702], [2.334, 7.624, 17.376], [6.568, 6.095, 7.156], [8.552, 4.155, 9.379], [1.758, 7.065, 12.062], [2.233, 1.138, 11.444], [2.935, 6.519, 8.142], [1.053, 5.646, 9.979], [10.207, 0.818, 5.734], [3.209, 9.513, 6.605], [2.103, 4.469, 12.098], [9.791, 8.74, 13.964], [3.981, 0.352, 15.277], [3.656, 8.549, 13.23], [8.979, 1.2, 9.64], [2.65, 5.409, 5.808], [6.499, 6.269, 8.777], [5.718, 2.346, 10.464], [4.184, 0.282, 6.23], [2.167, 3.931, 6.349], [2.306, 10.158, 10.732], [8.343, 9.506, 8.247], [10.048, 2.59, 7.682], [8.02, 5.834, 9.484], [1.081, 7.977, 18.393], [9.527, 10.202, 9.144], [7.12, 3.454, 12.375], [0.786, 3.398, 5.646], [3.629, 4.688, 11.642], [3.339, 7.557, 12.024], [9.884, 9.664, 10.624], [3.773, 8.101, 10.55], [1.049, 5.643, 11.622], [2.064, 4.099, 7.983], [3.471, 9.498, 9.776], [2.702, 4.635, 18.984], [1.741, 9.798, 6.01], [7.942, 6.776, 12.612], [8.673, 8.107, 7.452], [3.147, 9.31, 8.208], [9.234, 7.768, 12.792], [4.23, 10.392, 18.356], [10.003, 0.241, 11.866], [3.262, 2.797, 5.944], [2.335, 5.307, 9.054], [7.921, 6.187, 11.066], [8.621, 9.299, 14.903], [5.842, 2.593, 12.07], [0.178, 9.89, 13.119], [0.245, 10.005, 6.544], [4.094, 2.758, 24.464], [2.7, 1.166, 12.994], [4.69, 4.835, 16.856], [1.653, 2.758, 24.524], [7.685, 0.968, 18.464], [2.802, 4.507, 24.099], [9.302, 8.007, 22.51], [10.113, 2.052, 16.289], [0.214, 6.256, 23.0], [9.343, 9.762, 24.46], [6.054, 6.499, 20.968], [3.752, 2.511, 20.548], [1.8, 1.01, 18.922], [3.724, 7.471, 18.213], [2.048, 6.254, 16.535], [9.342, 2.761, 24.462], [6.901, 2.759, 24.517], [2.801, 1.007, 24.098], [6.582, 1.009, 22.699], [8.022, 9.83, 19.582], [8.048, 4.508, 24.091], [2.426, 3.888, 20.772], [1.653, 9.755, 24.523], [0.216, 2.759, 22.994], [9.305, 1.015, 22.506], [2.713, 4.247, 16.858], [3.935, 0.388, 20.338], [7.1, 4.673, 18.103], [4.161, 6.122, 12.282], [9.429, 6.165, 17.07], [2.801, 8.006, 24.1], [5.545, 9.803, 20.86], [10.49, 1.054, 19.845], [5.464, 6.259, 22.99], [6.578, 4.509, 22.7], [8.049, 8.008, 24.092], [5.66, 3.172, 15.05], [3.964, 2.248, 14.491], [4.054, 1.009, 22.512], [0.838, 6.202, 20.849], [6.902, 6.26, 24.516], [4.095, 9.761, 24.47], [7.206, 8.187, 20.528], [4.053, 8.013, 22.513], [1.271, 8.137, 20.418], [8.051, 1.009, 24.09], [1.33, 1.008, 22.708], [0.217, 9.756, 22.993], [8.714, 7.155, 19.742], [6.255, 3.25, 17.017], [6.837, 10.06, 17.034], [5.464, 2.759, 22.991], [0.6, 1.453, 11.492], [8.064, 2.26, 16.755], [6.002, 2.034, 18.514], [1.328, 4.51, 22.713], [1.655, 6.256, 24.53], [4.097, 6.259, 24.466], [0.736, 2.828, 20.771], [6.902, 9.76, 24.518], [2.753, 9.379, 20.605], [0.095, 9.718, 20.778], [9.299, 4.515, 22.507], [4.051, 4.513, 22.51], [9.343, 6.258, 24.471], [5.508, 7.925, 15.694], [1.33, 8.003, 22.711], [2.714, 0.613, 17.188], [5.463, 9.76, 22.994], [5.248, 8.858, 17.441], [8.881, 2.242, 19.566], [6.58, 8.01, 22.701], [5.559, 5.782, 14.516], [3.591, 4.852, 10.038], [10.414, 5.52, 15.098], [9.792, 0.528, 17.882], [4.527, 3.604, 12.444], [0.615, 3.594, 17.039], [9.314, 4.922, 19.188], [1.167, 0.809, 15.808], [9.81, 3.066, 14.601], [5.104, 5.641, 19.123], [5.473, 1.352, 13.034], [2.17, 9.718, 14.369], [6.291, 9.745, 14.188], [2.625, 8.997, 16.515], [6.372, 7.811, 18.648], [9.162, 3.174, 12.55], [3.555, 2.374, 16.792], [0.451, 8.072, 14.86], [9.019, 8.461, 17.533], [7.989, 5.678, 13.842]]}, "structure_after_r2SCAN": {"cell_angstrom": [10.5, 10.5, 30.0], "elements": "O O O O O Si Si O O O O O O O Si O O Si O O O Si Si Si Si O O Si O O O Si O Si O O O O O O O Si O O O Si O Si O O Si Si O O Si O Si O O Si Si O O O Si O Si O O Si O Si O O O O Hf Hf O Hf Hf O O O O O O O O Hf O O Hf Hf O Hf O Hf Hf O O O Hf O Hf Hf O Hf O Hf O O O O Hf O Hf Hf O Hf O Hf O Hf O O O O O O O O O O O O O O O Hf Hf Hf O O Ac O Ac O O O Ac O O Ac O Gd Ac O O Gd O O Ac O", "tags": "00010000110000011110000101110100111110010010011010111110110100111001111021121221221111122221212221111121122211212212122211121112221211222121211211111111111111111111", "positions_angstrom": [[8.595, 2.858, 5.47], [7.49, 2.323, 7.78], [4.572, 2.184, 8.064], [3.184, 4.002, 14.74], [8.938, 7.068, 8.721], [7.246, 3.088, 6.371], [4.482, 1.883, 6.475], [7.182, 4.684, 6.653], [6.774, 7.556, 12.884], [4.781, 0.041, 9.714], [0.291, 10.341, 8.134], [3.583, 8.041, 6.018], [9.866, 8.601, 6.428], [5.073, 6.066, 6.582], [10.054, 2.414, 6.072], [8.816, 0.95, 12.419], [10.35, 5.209, 12.34], [4.594, 1.655, 9.582], [3.19, 2.043, 10.368], [5.875, 2.416, 5.791], [7.478, 7.368, 6.619], [3.532, 6.531, 6.622], [8.811, 2.454, 8.702], [2.689, 7.613, 17.218], [6.568, 6.095, 7.156], [8.57, 4.143, 9.318], [1.921, 7.065, 12.007], [2.326, 1.134, 11.421], [2.935, 6.519, 8.142], [1.064, 5.655, 9.966], [10.207, 0.818, 5.734], [3.209, 9.513, 6.605], [2.201, 4.467, 12.064], [9.978, 8.676, 13.876], [4.244, 0.325, 15.134], [3.887, 8.508, 13.138], [8.981, 1.196, 9.631], [2.65, 5.409, 5.808], [6.499, 6.269, 8.777], [5.833, 2.321, 10.351], [4.184, 0.282, 6.23], [2.167, 3.931, 6.349], [2.42, 10.129, 10.752], [8.343, 9.506, 8.247], [10.048, 2.59, 7.682], [8.046, 5.806, 9.463], [1.435, 7.909, 18.24], [9.527, 10.202, 9.144], [7.23, 3.474, 12.208], [0.786, 3.398, 5.646], [3.725, 4.656, 11.589], [3.518, 7.517, 11.955], [9.922, 9.657, 10.602], [3.903, 8.066, 10.469], [1.162, 5.66, 11.603], [2.064, 4.099, 7.983], [3.551, 9.476, 9.761], [3.063, 4.61, 18.807], [1.741, 9.798, 6.01], [8.116, 6.696, 12.579], [8.673, 8.107, 7.452], [3.147, 9.31, 8.208], [9.414, 7.697, 12.715], [4.559, 10.371, 18.185], [10.102, 0.232, 11.844], [3.262, 2.797, 5.944], [2.335, 5.307, 9.054], [8.046, 6.127, 11.032], [8.81, 9.246, 14.802], [5.97, 2.587, 11.952], [0.327, 9.853, 13.036], [0.245, 10.005, 6.544], [4.642, 2.715, 24.259], [2.824, 1.205, 12.948], [5.029, 4.768, 16.768], [2.2, 2.714, 24.32], [8.021, 0.948, 18.346], [3.349, 4.463, 23.894], [9.849, 7.963, 22.306], [10.44, 2.048, 16.224], [0.761, 6.213, 22.796], [9.89, 9.718, 24.256], [6.647, 6.405, 20.794], [4.028, 2.429, 20.355], [2.066, 0.947, 18.749], [4.079, 7.502, 18.057], [2.449, 6.242, 16.366], [9.889, 2.718, 24.258], [7.448, 2.715, 24.313], [3.348, 0.963, 23.893], [7.129, 0.966, 22.495], [8.469, 9.845, 19.471], [8.595, 4.465, 23.887], [2.774, 3.857, 20.57], [2.2, 9.712, 24.318], [0.763, 2.715, 22.79], [9.852, 0.972, 22.302], [3.047, 4.223, 16.756], [4.362, 0.339, 20.168], [7.414, 4.612, 18.019], [4.306, 6.076, 12.195], [9.725, 6.11, 16.924], [3.348, 7.962, 23.896], [5.989, 9.784, 20.67], [10.788, 1.003, 19.726], [6.011, 6.216, 22.786], [7.125, 4.466, 22.496], [8.596, 7.964, 23.888], [5.942, 3.088, 14.951], [4.219, 2.243, 14.412], [4.601, 0.966, 22.308], [1.394, 6.137, 20.691], [7.449, 6.216, 24.311], [4.642, 9.718, 24.265], [7.703, 8.137, 20.335], [4.6, 7.969, 22.309], [1.684, 8.093, 20.227], [8.598, 0.966, 23.885], [1.877, 0.964, 22.504], [0.764, 9.713, 22.789], [9.253, 7.204, 19.585], [6.589, 3.211, 16.911], [7.184, 10.066, 16.955], [6.011, 2.715, 22.787], [0.694, 1.431, 11.422], [8.396, 2.265, 16.673], [6.316, 1.992, 18.4], [1.875, 4.466, 22.508], [2.202, 6.213, 24.326], [4.644, 6.216, 24.262], [1.11, 2.782, 20.602], [7.45, 9.716, 24.314], [3.196, 9.307, 20.402], [0.57, 9.688, 20.636], [9.846, 4.471, 22.303], [4.598, 4.469, 22.306], [9.89, 6.214, 24.267], [5.757, 7.94, 15.615], [1.877, 7.96, 22.507], [3.015, 0.565, 17.06], [6.01, 9.716, 22.79], [5.65, 8.851, 17.353], [9.203, 2.211, 19.47], [7.127, 7.966, 22.497], [5.698, 5.755, 14.458], [3.616, 4.836, 9.986], [10.782, 5.47, 15.008], [10.096, 0.536, 17.747], [4.642, 3.562, 12.327], [0.964, 3.585, 16.934], [9.653, 4.872, 19.044], [1.463, 0.826, 15.7], [10.091, 3.035, 14.55], [5.454, 5.666, 19.006], [5.613, 1.34, 12.901], [2.383, 9.717, 14.253], [6.48, 9.724, 14.031], [2.861, 9.003, 16.37], [6.812, 7.789, 18.512], [9.27, 3.208, 12.574], [3.798, 2.342, 16.61], [0.649, 8.044, 14.789], [9.391, 8.442, 17.336], [8.163, 5.568, 13.765]]}, "run_times": ["melt and quench of 2 cells with the learned potential PET-MAD, 64 runs (164 atoms): 2,941 to 5,178 s each on 4 vCPUs (AMD EPYC, Intel Xeon).", "r²SCAN relaxation in VASP, 128 runs (164 atoms): 1,108 to 4,688 s each on 16 vCPUs (AMD EPYC, Intel Xeon).", "HSE06 single point in VASP, 4 runs (164 atoms): 1,620 to 2,258 s each on 16 vCPUs (AMD EPYC, Intel Xeon)."]}